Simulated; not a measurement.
{"formula": "MnNb3Se6", "space_group": "P6_322", "property": "surface energy and work function", "of": {"face": "(0 0 0 1)", "terminations": ["Mn, with 3 Se at 1.64 Å beneath it as cut", "3 Se, with 3 Nb at 1.65 Å beneath it as cut"]}, "method": {"name": "r²SCAN on a slab", "program": "dft", "known_error": "In our r²SCAN tests on four faces of Fe and Ni, work functions were 0.25 to 1.0 eV too low, and Fe's mean surface energy matched measurement; other magnets' are untested."}, "notes": ["The slab was started in the crystal's magnetic order, and no other was tried at the face.", "The surface stress is rough: in our test on one face of a metal, it went from 0.8 to 1.9 N/m with the mesh and the thickness.", "The moments are sizes, for each element's outermost atoms, however deep those lie. Each is within a sphere whose radius is about 0.4 of its atom's shortest bond, so a change in that bond at the face changes the value by that alone.", "The cut breaks 9.4 Mn–Se (2.63 Å) and 3.1 Mn–Nb (3.28 Å) bonds per nm², for the two new faces together.", "The slab's two sides differ, so its energy and stress are their means, and any pair of numbers is in the order of the terminations.", "The slab is bare and stoichiometric. A learned potential (PET-OMat) chose its cut and starting positions, from which r²SCAN relaxed it, with its middle held. A reconstruction may have been missed, and no other thickness was tried.", "The remaining notes are on the crystal's structure and ground state.", "Without a U, r²SCAN can turn an insulating sulfide or selenide with moments into a metal, as r²SCAN did GaV₄S₈ in our tests, though most such metals had no gap in HSE06 either.", "r²SCAN can give a metal moments that are too large, or that the real one lacks, and can choose the wrong order."], "values": {"mean_surface_energy_J_per_m2": 0.57, "work_function_eV": [3.32, 5.63], "mean_tensile_surface_stress_averaged_over_directions_N_per_m": 0.2, "outer_atoms_move_out_from_slab_middle_A": [{"Mn": -0.32}, {"Se": 0.01}], "moment_within_spheres_of_topmost_atoms_μB": [{"Mn": 4.18}, {"Mn": 4.22}], "their_moment_within_spheres_in_the_crystal_μB": [{"Mn": 4.22}, {"Mn": 4.22}]}, "structure": {"cell": {"a": 6.076, "c": 13.158}, "sites": [["Mn", "2c", "1/3", "2/3", 0.25], ["Nb", "2a", 0, 0, 0], ["Nb", "4f", "1/3", "2/3", 0.0008], ["Se", "12i", 0.006, 0.3337, 0.8744]], "relaxed_in": "r²SCAN", "starting_structure": "a calculated one from the Materials Cloud three-dimensional crystals database, as copied in the data set Massive Atomic Diversity", "slab": {"atoms": 20, "thickness_A": 13.2, "surface_cell": {"a": 6.08, "b": 6.08, "gamma": 120.0}}}, "ground_state": {"method": "r²SCAN", "program": "dft", "energy_above_hull_meV_per_atom": 0, "magnetic_order": "ferromagnetic"}, "notes_on_the_results": {"notes": ["Another cut of this face gives 0.5 J/m²."]}, "run_times": {"this_property": ["The learned potential PET-OMat, first guess at the structure, which DFT may not use (20 atoms): 9 s on 4 vCPUs (Intel Xeon).", "The learned potential PET-OMat, screening and relaxations of candidate slabs, 3 runs (at most 96 atoms): from 39 s (1 face) to 1.9 min (9 faces) on 16 vCPUs, summing to 3.5 min.", "r²SCAN relaxation in a fixed cell, 6 runs (spin-polarised, cell with vacuum): from 3.1 min (20 atoms, 36 k-points, 4 steps) to 16 min (60 atoms, 18 k-points, 7 steps) on 16 vCPUs, summing to 43 min.", "r²SCAN single point, 10 runs (spin-polarised): from 2.1 min (20 atoms, 405 k-points) to 9.7 min (60 atoms, 36 k-points, cell with vacuum) on 16 vCPUs (Intel Xeon), summing to 55 min.", "Together these used 27 vCPU-hours.", "These runs were for 6 cuts of its faces together."]}}